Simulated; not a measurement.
{"formula": "Sc4GaC2Bi", "space_group": "P-6m2", "property": "optical response and colour of a metal", "method": {"name": "r²SCAN", "program": "dft", "known_error": "In our tests on 21 metals, its reflectance near 633 nm missed the measured one by 4 percentage points in the median, but by 19 to 28 in copper, TiN and AuAl₂, and in an earlier test by 38 in VN."}, "notes": ["The spectrum is that of independent particles, without local fields or spin–orbit coupling. The free electrons' damping isn't calculated, but taken as 0.1 eV. The transitions between bands are smeared by 0.1 eV, and their lifetimes, which would smooth peaks and dips, are left out.", "A reflectance is a flat surface's at normal incidence, and the colour is that of its mirror reflection in daylight. They and ε are means over polarisations. The film is free-standing and has that mean ε, and the sunlight is AM1.5G. The sphere is far smaller than the wavelength, and a value for a range is a mean over photon energy. The dip is the lowest clear local minimum from 390 to 750 nm, and its place is only rough.", "The lowest plasmon is taken as the first energy at which ε₁ rises through zero with an ε₂ under 2, or under 5 if that zero is sharp. The strongest peak of energy loss can lie far higher. Over 8 eV ε₁ often grazes zero, so the plasmon can be many eV wide, and another zero could have counted. Its energy hasn't been tested against measurement."], "values": {"unscreened_plasma_energy_of_free_electrons_eV": 4.37, "least_unscreened_plasma_energy_over_polarisations_eV": 0.5, "polarisation_of_plasmon_and_onset": "across c", "lowest_plasmon_eV": 13.15, "interband_onset_eV": null, "reflectance_percent": {"450 nm": 41, "550 nm": 49, "633 nm": 51, "650 nm": 52}, "permittivity_at_633_nm": {"ε1": 0.28, "ε2": 15}, "dip_in_reflectance": {"wavelength_nm": 400, "reflectance_percent": 36}, "interband_ε2": {"0.5 eV": 6.9, "0.75 eV": 30, "1 eV": 24, "1.25 eV": 21, "1.5 eV": 14, "2 eV": 15, "3 eV": 7.9, "5 eV": 8.0}, "colour_CIELAB": {"L*": 75, "a*": -1, "b*": 8, "C*": 8}, "sunlight_absorbed_by_an_opaque_piece_percent": 47, "daylight_through_a_10_nm_film_percent": 34, "width_of_hyperbolic_range_eV": 0.34, "absorption_of_a_small_sphere_in_water_um2_per_um3": {"400 to 700 nm": 19, "700 to 1350 nm": 6.1}, "mean_interband_ε2_from_800_to_2500_nm": 21}, "structure": {"cell": {"a": 3.388, "c": 14.491}, "sites": [["Sc", "2g", 0, 0, 0.3245], ["Sc", "2h", "1/3", "2/3", 0.1573], ["Ga", "1a", 0, 0, 0], ["C", "2i", "2/3", "1/3", 0.2468], ["Bi", "1d", "1/3", "2/3", 0.5]], "relaxed_in": "r²SCAN", "starting_structure": "a calculated one from the Open Quantum Materials Database"}, "ground_state": {"method": "r²SCAN", "program": "dft", "energy_above_hull_meV_per_atom": 26, "magnetic_order": "none"}, "notes_on_the_results": {"notes": ["The free electrons' plasma energy is 4.37 eV (5.3 across c and 0.5 along c). The plasmon is given for light polarised across c, where the crystal conducts best. That polarisation's ε₁ first rises through zero at 2.98 eV, but with an ε₂ of 8.4 that is too damped to count as a plasmon. The lowest zero that is sharp, or has little loss, is the plasmon at 13.15 eV.", "Up to 8 eV, the mean ε₂ of the transitions between bands has local peaks of 36 at 0.8 eV and 12 at 3.6 eV. For light polarised across c, the ε₂ of the transitions between bands is already over 1 at 0.3 eV, the lowest energy that is looked at, so no onset is given. A clear window, in which it stays under 1 just above the plasmon, is looked for only where the plasmon lies under 5 eV.", "At 633 nm, by axis, ε is −3.6 + 16i across c and 8.1 + 15i along c. Depending on the polarisation, it reflects 55% across c and 43% along c, a contrast of 12 points.", "Between 0.5 and 5 eV, a small sphere of it in water absorbs with its most prominent peak at 2.92 eV, where its cross-section for each volume is 27 μm² per μm³ and ε is −0.51 + 8.6i for the polarisation that absorbs most. By 5 eV that cross-section has risen further, to 70. The sphere's plasmon needs ε₁ near −3.5 and a small ε₂.", "From 0.3 eV, the lowest energy that is looked at, to 0.64 eV the crystal is hyperbolic: ε₁ is negative for one polarisation and positive for another, and in both larger in size than ε₂. The loss matters least at 0.44 eV, where ε is −110 + 37i across c and 28 + 9.7i along c. Its upper end is set by the negative ε₁, and just beyond it ε is −21 + 23i across c."]}, "run_times": {"this_property": ["r²SCAN single point with independent-particle optics (8 atoms, 507 k-points, 105 bands, k·p interpolation between the k-points): 74 s on 4 vCPUs (AMD EPYC)."]}}